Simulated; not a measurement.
{"formula": "BaIrSbO6", "space_group": "P312", "property": "band gap and magnetic moments under pressure", "method": {"name": "r²SCAN, from cells of slightly less and more volume with the shape and atoms relaxed, at 0 K", "program": "dft", "known_error": "In our tests of r²SCAN on nine mostly stiff crystals without moments, the gap's dE/d ln V was on average 1.0 eV from the measured one and its dE/dP 7 meV per GPa, though a soft crystal's error per GPa can be many times that, and those tests say nothing of a magnet's slopes."}, "notes": ["The remaining notes are on the crystal's structure and ground state.", "The ground state's two gaps alone don't show whether spin–orbit coupling has inverted the bands.", "With spin–orbit coupling a gap in r²SCAN is usually too narrow, unless the bands are inverted, so it needn't be nearer the real one than the gap without.", "The magnetic orders were compared without spin–orbit coupling, which is strong on Ir, and can change which is lowest.", "r²SCAN can choose the wrong magnetic order, or give one to a crystal that really has none."], "caution": "Some of these results are doubtful; see the notes after them.", "structure": {"cell": {"a": 5.304, "c": 5.761}, "sites": [["Ba", "1a", 0, 0, 0], ["Ir", "1d", "1/3", "2/3", 0.5], ["Sb", "1f", "2/3", "1/3", 0.5], ["O", "6l", 0.0047, 0.3886, 0.3073]], "relaxed_in": "r²SCAN", "starting_structure": "a calculated one from the Alexandria database"}, "values": {"gap_slope_with_pressure_meV_per_GPa": 1.2, "gap_slope_with_log_volume_eV": -0.11, "least_direct_gap_slope_with_log_volume_eV": -0.46, "log_moment_slope_with_log_volume": 0.09, "hydrostatic_bulk_modulus_GPa": 87.3}, "ground_state": {"method": "r²SCAN", "program": "dft", "energy_above_hull_meV_per_atom": 39, "band_gap_eV": 0.47, "band_gap_with_spin_orbit_eV": 0.21, "magnetic_order": "antiferromagnetic"}, "notes_on_the_results": {"notes": ["With 2% less and more volume (steps of 0.02 in ln V), and the shape and atoms relaxed, in the same magnetic order, the pressure changes by +1.82 and −1.67 GPa, which is a bulk modulus of 87.3 GPa. Each 1% of volume changes a by 0.17% and c by 0.66%.", "The r²SCAN gap changes by +4 meV when squeezed and by 0 meV when stretched, so dE/d ln V is −0.11 eV and dE/dP is 1.2 meV per GPa. The two sides differ, so that slope is rough.", "The least direct gap changes by +11 meV when squeezed and by −7 meV when stretched, so its dE/d ln V is −0.46 eV and its dE/dP is 5.3 meV per GPa.", "The integral of the spin density's size, which is 0.23 μB per atom, changes by −0.19% when squeezed and by +0.17% when stretched, so d ln m/d ln V is 0.09.", "A slope of under 1 eV in the volume is within the method's error, so even its sign is unsure.", "Spin–orbit coupling more than halves the gap in r²SCAN, so these values, which leave it out, may be far off.", "The remaining notes are on the crystal's structure and ground state.", "Without a U, the gap in r²SCAN of a compound with moments on an open d shell can be several times too narrow.", "By the formula's charges, its Ir has four 5d electrons, and in an octahedron spin–orbit coupling usually leaves such an ion with no moment (J = 0). So the real crystal may well have no moments on Ir, and no order of them. In our tests K₂OsBr₆ and Ba₂YIrO₆ kept their moments even with the coupling, though both are really non-magnetic (Warzanowski et al., doi:10.1103/PhysRevB.108.125120, 2023; and Hammerath et al., arXiv:1707.06027, 2017)."]}, "run_times": {"this_property": ["r²SCAN relaxation in a fixed cell, 5 runs (18 atoms, 196 k-points, spin-polarised): from 14 s (1 step) to 27 s (4 steps) on 16 vCPUs (AMD EPYC), summing to 1.7 min.", "r²SCAN single point with band energies, 3 runs (18 atoms, 196 k-points, bands at 34 k-points, spin-polarised): 17 to 20 s each on 16 vCPUs (AMD EPYC), summing to 55 s.", "Together these used 42 vCPU-minutes."]}}